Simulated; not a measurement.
{"defect": "Al in place of N", "stack": "monoclinic HfO₂(001) between TiN(111) electrodes", "series": ["The electrode's outermost N site at interface 1, in a stack of monoclinic HfO₂(001) between TiN(111) electrodes, by what takes it", "Al in place of N, in a stack of monoclinic HfO₂(001) between TiN(111) electrodes, by its depth"], "model": "The clean cell has 356 atoms and an area of 159 Å², with sides of 15.3 and 10.4 Å. It repeats the electrode and the oxide with no vacuum, so it's a shorted capacitor with two interfaces, whose outer planes of metal are 18.3 Å apart. The electrode is 7 atomic planes of rock-salt TiN(111), ending in Ti. It's strained by +2.5% and 0.0% in the plane, to fit the oxide, which has r²SCAN's lattice. The oxide has its exact formula, with no further oxygen for the electrode. From interface 1 to 2, its planes of 12 cations have 12, 24, 24, 24, 24, 24 and 12 O atoms before, between and after them. The learned potential PET-MAD annealed its faces from 2200 K, with springs that kept the electrode whole and the layers from mixing. r²SCAN took the lowest of 3 such stacks, tried 28 local disturbances on it (none of the last round lowered it by over 0.06 eV), and relaxed its atoms and period. It is one model, and a real interface has many structures.", "method": "Plane-wave PAW DFT, with waves that fade out about a cutoff of 510 eV and end at 561, a shifted 2×2×1 k-mesh and 0.2 eV of Gaussian smearing, extrapolated to none. The meta-GGA r²SCAN relaxed all the atoms. The screened hybrid HSE06, the meta-GGA LAK and the GGA PBEsol are single points on its structures. Each functional's last run had a search for lower electronic states, and a free spin unless a note says otherwise. A hybrid gives the oxide the widest gap of these, and is the least suited to the metal. The learned potential PET-MAD relaxed 31 starts at this site. r²SCAN relaxed 3 of the resulting forms. Before r²SCAN's lowest form was chosen, another learned potential relaxed 64 distortions of the best so far, and r²SCAN relaxed 2 of the new forms that it gave. The lattice is the clean stack's. Every formation energy includes r²SCAN's step to a 4×4×1 mesh, which is +0.02 eV. The oxide's band edges are its bulk's in the same functional, lined up by the potential at its inner atoms. The cell is neutral, so any charge on the defect comes from the electrodes, whose Fermi level sets it. Every value is for this cell's 6.3 × 10¹³ defects per cm², with no correction to a lone defect. Inside the oxide that density favours smaller charges, lowers a positive defect's levels and raises a negative one's. No value has vibrations or temperature.", "known_errors": "Against 10 measured barriers for electrons, in stacks with stoichiometric interfaces, HSE06 was 1.34 eV off on average (42% of their size), mostly too low. That failed our check, as it did no better between like cases than predicting no change. Against 8 measured barriers for electrons, in stacks with oxidised interfaces, HSE06 was 0.80 eV off on average (25% of their size), mostly too low. That failed our check, as it did no better between like cases than predicting no change. A defect's shift of the barrier had the measured sign in 9 of 9 cases in HSE06, as a median over sites, though 7 of those medians were under 0.1 eV. No formation energy or size of a shift was checked. Where this model's barriers differ from a real gate's, a defect inside the oxide can take another charge there, and its energy differs by about its charge times that. In r²SCAN, doubling the cell's area (at one k-point) lowered the formation energies of charged defects inside the oxide by 0.07 to 0.21 eV in HfO₂ (four cases, averaging 3.5% of their mean size) and by 0.4 to 0.5 eV in SiO₂ (three, 23%). It moved two in amorphous Al₂O₃ by −0.1 and +0.7 eV, the second of which had rebuilt the small cell's glass, and two at an interface by up to 0.06 eV. A harder search, from other random starts, agreed within 0.02 eV in 22 of 23 sampled cases, and lowered one O vacancy in a glass by 1.4 eV (23%). Both used only PET-MAD. Further starts from another learned potential lowered 5 of 50 cases by over 0.1 eV, by a median of 0.4 eV (19%) and up to 4.8, and the method says whether this case had those. No search annealed, so a lower form can still be missed, above all in a glass.", "notes": ["In PBEsol the oxide's inner atoms hold a little charge at the Fermi level, in the tails of the electrode's states or in states of their own.", "In HSE06 the spins of far atoms differ from the clean stack's, which adds noise to that energy."], "conventions": "A formation energy exchanges atoms with fcc Al and N₂ molecules. A solid element has its r²SCAN structure and no spin, and a hybrid's energy for a metal is a doubtful zero. Edges and peaks count from the Fermi level, and the near atoms' places from the defect, with z rising through the oxide from interface 1 to 2. The barrier runs from the Fermi level to the oxide's conduction edge. The bands' shift fades towards a far electrode because the two are shorted. The barrier's shift follows that of the bands back to the nearer interface, and a positive one raises the electrode's effective work function.", "the_site_in_the_clean_stack_in_r²SCAN": [{"atom": "N101", "bonds_angstrom": ["Ti 2.05", "Ti 2.07", "Ti 2.10", "Ti 2.11", "Ti 2.11", "Ti 2.15"], "bader_charge": -1.9}], "electron_barrier_of_the_clean_interface_eV": {"HSE06": 0.73, "LAK": 0.58, "r²SCAN": 0.5, "PBEsol": 0.34}, "agreement_of_the_functionals": {"formation_energy": "the same sign in all, with a spread of 0.54 eV, or 9% of its mean size", "shift_of_the_barrier": "the same sign in all, with a spread of 0.02 eV"}, "relaxed_structure": {"r²SCAN": {"bonds_angstrom": {"Al357": {"N118": 2.0, "N117": 2.04, "Ti138": 2.64, "Ti121": 2.92, "Hf154": 3.16}}, "new_bonds_between_host_atoms_angstrom": {"Ti138–O150": 2.02, "Ti138–O172": 2.23, "Ti138–O178": 2.16, "O141–Hf162": 2.55, "O142–Hf161": 2.08}, "broken_bonds_angstrom": {"N117–Ti138": 3.49, "N118–Ti138": 4.32, "Ti138–O148": 3.81, "O142–Hf154": 3.22, "Hf154–O178": 3.19}, "largest_move_of_a_host_atom_angstrom": {"within 5 Å": 2.63, "beyond": 0.24}, "near_atoms_angstrom": {"Al357": [0.0, 0.0, 0.0], "N118": [0.1, 1.73, -0.99], "N117": [-1.53, -0.74, -1.14], "Ti138": [-0.97, -0.85, 2.3], "Ti137": [-1.46, -2.44, 0.02], "Ti99": [-0.02, -1.66, -2.32], "O148": [2.07, 1.32, 1.54], "Ti96": [-1.52, 0.97, -2.28], "Ti134": [-2.9, 0.11, 0.24], "Ti121": [1.46, -2.51, 0.3], "Ti81": [1.6, 1.03, -2.24], "Ti139": [-1.36, 2.67, 0.02], "Ti123": [1.64, 2.65, 0.11], "O142": [-0.4, -2.62, 1.7], "Hf154": [1.61, -0.3, 2.7], "Ti122": [3.23, 0.1, 0.23], "N78": [0.04, 0.11, -3.46]}}}, "other_minima_without_the_electronic_search": {"r²SCAN": [{"eV_higher": 0.11, "bonded_to": "two N, two Ti and one Hf", "spin_in_the_oxide_muB": 0.2}, {"eV_higher": 0.35, "bonded_to": "two N and one O"}, {"eV_higher": 0.38, "bonded_to": "four Ti and two N"}, {"eV_higher": 0.91, "bonded_to": "three Ti, two N and one Hf", "spin_in_the_oxide_muB": 0.1}]}, "electrons": {"HSE06": {"oxide_edges_nearest_the_defect_in_the_clean_stack_eV": {"valence": -4.95, "conduction": 0.73}, "bader_charges": {"Al357": 0.62, "N118": -2.11, "N117": -2.05, "Ti138": 1.16, "Ti121": 1.25, "Hf154": 1.59}, "their_changes_from_the_clean_stack": {"N118": -0.18, "N117": -0.12, "Ti138": -0.36, "Ti121": -0.2, "Hf154": -1.0}, "spin_on_the_near_atoms_muB": 0.16, "shift_of_the_oxide's_bands_eV_by_distance_from_that_interface": {"4 Å": 0.04, "7 Å": 0.04, "9 Å": 0.04, "12 Å": 0.03, "14 Å": 0.02}}, "LAK": {"oxide_edges_nearest_the_defect_in_the_clean_stack_eV": {"valence": -4.22, "conduction": 0.58}, "bader_charges": {"Al357": 0.48, "N118": -2.14, "N117": -2.07, "Ti138": 1.15, "Ti121": 1.32, "Hf154": 1.52}, "their_changes_from_the_clean_stack": {"N118": -0.17, "N117": -0.11, "Ti138": -0.41, "Ti121": -0.13, "Hf154": -1.07}, "spin_on_the_near_atoms_muB": 0.11, "shift_of_the_oxide's_bands_eV_by_distance_from_that_interface": {"4 Å": 0.03, "7 Å": 0.03, "9 Å": 0.03, "12 Å": 0.03, "14 Å": 0.01}}, "r²SCAN": {"oxide_edges_nearest_the_defect_in_the_clean_stack_eV": {"valence": -4.09, "conduction": 0.5}, "bader_charges": {"Al357": 0.59, "N118": -2.08, "N117": -2.01, "Ti138": 1.14, "Ti121": 1.26, "Hf154": 1.53}, "their_changes_from_the_clean_stack": {"N118": -0.19, "N117": -0.12, "Ti138": -0.35, "Ti121": -0.17, "Hf154": -1.0}, "spin_on_the_near_atoms_muB": 0.04, "shift_of_the_oxide's_bands_eV_by_distance_from_that_interface": {"4 Å": 0.03, "7 Å": 0.03, "9 Å": 0.03, "12 Å": 0.02, "14 Å": 0.01}}, "PBEsol": {"oxide_edges_nearest_the_defect_in_the_clean_stack_eV": {"valence": -3.63, "conduction": 0.34}, "bader_charges": {"Al357": 0.68, "N118": -1.98, "N117": -1.92, "Ti138": 1.1, "Ti121": 1.2, "Hf154": 1.49}, "their_changes_from_the_clean_stack": {"N118": -0.2, "N117": -0.14, "Ti138": -0.31, "Ti121": -0.18, "Hf154": -0.91}, "spin_on_the_near_atoms_muB": 0.0, "shift_of_the_oxide's_bands_eV_by_distance_from_that_interface": {"4 Å": 0.02, "7 Å": 0.03, "9 Å": 0.02, "12 Å": 0.02, "14 Å": 0.01}}}, "run_times": ["search of the defect's forms with the learned potential PET-MAD (356 atoms): 466 s on 16 vCPUs (Intel Xeon).", "relaxation with r²SCAN, 6 runs (356 atoms): 173 to 2,002 s each on 32 vCPUs (AMD EPYC).", "single point with r²SCAN, 2 runs (356 atoms): 2,426 to 2,931 s each on 32 vCPUs (AMD EPYC).", "relaxations with a learned potential, and not DFT (356 atoms): 12 s on one shared H100.", "single point with r²SCAN, 2 runs (356 atoms): 140 to 156 s each on one H200.", "single point with HSE06, 2 runs (356 atoms): 1,592 to 3,213 s each on one H200.", "single point with LAK, 2 runs (356 atoms): 3,915 to 5,118 s each on 32 vCPUs (AMD EPYC).", "single point with PBEsol, 2 runs (356 atoms): 675 to 1,024 s each on 32 vCPUs (AMD EPYC)."]}